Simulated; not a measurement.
{"film": "amorphous InGaZnO₄ of low density (5.24 g/cm³)", "defect": "one F in place of an O", "series": "F atoms in place of O in amorphous InGaZnO₄ of low density (5.24 g/cm³), from site to site", "method": "Plane-wave PAW DFT in our DFT code, at the one k-point (¼, ¼, ¼) and at the film's own fixed lattice. r²SCAN found the structures, with the middle of a smooth cutoff at 330 eV in the searches and then at 540 eV. HSE06, DD-PBE0 and HISS are single points at those structures, at 510 eV. DD-PBE0 has 1/ε∞ = 0.307 of exact exchange, by the film's calculated ε∞, and HISS is a double range-separated hybrid. An even number of electrons was relaxed without spin, and then tested for a lower magnetic state in r²SCAN, but not in the hybrids. \"HSE06, relaxed\" is no single point, but has each structure converged again in HSE06. At each charge DFT relaxed starting structures about the site. Where a first round of those gave a form of the wanted sort, with an even number of electrons, a learned potential proposed more. The lowest form of that sort was taken, which needn't be the lowest in the cell. Where hops were searched, it then settled, step by step, into any lower minimum that it reaches with its charge kept, either over less than 0.2 eV or, if that minimum is no hop away, by a way no higher than its lowest hop. The film wasn't annealed about it. At +1 it's the ion F⁻ at the chosen O's site, or within 2.5 Å of it. At −1, r²SCAN searched for a form that traps two further electrons on metals, of which one lies within 4.2 Å of that site or of the ion. Where there is none, or the level (+1/−1) lies over the conduction edge, it's a shallow donor as far as this search shows, and any such trap is at most metastable. Its starts had the ion at or beside its site, so that form and level are for an ion that has had no time to diffuse away. Parting into a neutral vacancy and a distant ion is often lower, and is estimated apart, where both were calculated. That adds the vacancy's formation energy to that of the added ion that is its cell's lowest in r²SCAN, with no interaction or barrier. Charge 0 wasn't searched, since all three traps of one electron that we tested gave it to the band in a larger cell. A formation energy has the Fermi level at the same method's conduction edge, counts F from ½F₂ and O from ½O₂ at rest, and has Kumagai and Oba's correction for a charge's images. A level (q/q′) is the Fermi level at which those charges' lowest forms tie. Unless they say otherwise, levels are counted from the same method's conduction edge in the perfect cell, with its atoms at rest, so a positive one is in the band. The valence edge is that cell's highest filled level, and a level under it means that the holes would rather be in the band. Two charges' forms may lie at different places, and what is calculated from both then includes the energy of that move. The edges are from a 2×2×2 mesh through Γ. Electrons that spread over more than a quarter of the atoms are the band's, and give no value. Atoms' charges and spins, lengths and harmonic wavenumbers are r²SCAN's, the last with all but the defect's own atoms held. A free energy adds the ideal gases, those atoms' modes and an O₂'s spin states, less the chosen O's three modes for each O of the film that those atoms include or replace, and no other change in the film's vibrations or edges. To see whether the glass itself had relaxed, each of r²SCAN's forms was undone and relaxed, which can miss a gain. A form one hop away wasn't, and may include one. It's the end of a hop that was recorded, and others may end lower. In, Ga and Zn count as bonded to O, F or N within 2.65, 2.35 and 2.5 Å, and to Cl within 0.35 more. Two anions are bonded within 2.1 Å, or 2.3 with Cl. A metal's count of O leaves out an added O₂. Its bond to O is broken or made if it passes that length by 0.15 Å on both sides. Coordinates are in Å from the middle of the defect's anions, or from the O that has most of a lone hole, as are a form's distances to the chosen site and to other forms. The film's change leaves out any atom that is added or taken out, with its bonds.", "film's_making": "The film is modelled by 8 cubic, periodic and stoichiometric cells of 168 atoms, with no surface and no hydrogen of their own. A learned potential cooled each from a melt, at 10 K/ps from 1,900 to 700 K, in a swollen box that it then released, which left it less dense, with wider voids. r²SCAN relaxed the cells to zero pressure, though a cube keeps a shear stress of about 1 GPa, and aged them: it put a vacancy (neutral, and +2) or a proton at each O, or a hydride beside each metal atom, relaxed, undid that and relaxed again, and kept any form that was over 0.04 eV lower with no O–O or metal–metal bond. A wider search can still find lower ones. A sputtered or ALD film isn't made so, and its structure may differ.", "known_errors": "At 30 sites of ten such defects in three compositions, r²SCAN's search was repeated with up to twice the starts and other random shakes. Of their 55 forms, 51 kept their energy within 0.05 eV. The other four differed by 0.3 to 0.5 eV (20 to 35% of r²SCAN's mean gap), two each way, so a search can miss a lower form. The two that fell were among the five traps beside F or Cl, so the level (+1/−1) may well be too high, there by 0.15 eV. In cells four times as large, relaxed again in r²SCAN at the lower cutoff and with no new search, 55 formation energies moved by 0.13 eV, and 39 levels by 0.12 (root mean squares; both about 9% of that gap). Those of charged added O, of two holes and of two trapped electrons moved by up to 0.5. At the same structures, 16 r²SCAN levels differed in VASP by 0.04 eV, and 47 formation energies by 0.08 (root mean squares; 3 and 6% of that gap). From each method's conduction edge, 27 two-electron levels of added O, and of N, F or Cl in an O's place, lay on average 0.60 eV higher in r²SCAN than in the RPA with G₀W₀'s edge, and 0.42 higher in HSE06 (20 and 14% of G₀W₀'s gap). DD-PBE0's and HISS's differed from the RPA's by 2 and 4% of it (root mean squares).", "lab_check": "No energy or level of this defect in an amorphous film was compared with a measurement, so those and their trends with composition are unchecked. In crystals, the enthalpies of making ZnF₂ and GaF₃ from their metals' oxides and F₂, with O₂ given off, were compared with measured ones, at 298 K and with r²SCAN's harmonic modes. HSE06's were 2.5% off (0.05 eV for each F; a root mean square), within our bar of 0.2 eV, r²SCAN's and DD-PBE0's 3%, and HISS's 6%. In crystalline In₂O₃ and ZnO, r²SCAN's search found no form that traps further electrons. That agrees with measured films of In₂O₃ and (Mg,Zn)O, in which F is a shallow donor, though most of their F gives no carrier. HSE06's gap of amorphous InGaZnO₄ is 21% under measured ones, and DD-PBE0's and HISS's are 8 to 9% over.", "cell": {"atoms": "In24 Ga24 Zn24 O96", "side_Å": 13.43, "film's_density_g/cm³": 5.24}, "site": "cell 7, site 77 (InGaZn), an O that was chosen at random, apart from its cell's others", "that_O_in_the_perfect_film": {"its_metals_(and_how_many_O_each_has)": "Ga at 1.83 Å (4 O), Zn at 1.98 Å (4 O), In at 2.05 Å (4 O)", "Bader_charge_e": -1.3, "electron's_potential_energy_over_the_mean_at_O_eV": 0.33, "atoms_within_3.5_Å_of_it_xyz": "O 0.00 0.00 0.00; Ga 1.44 -1.12 0.10; Zn -1.03 -1.38 -0.98; In -0.22 2.00 -0.41; O 0.64 -2.56 -0.89; O 1.33 -2.17 1.60; O 2.93 -0.36 -0.66; O -1.36 -0.60 -2.70; O 0.99 2.11 -2.11; O -0.84 2.75 1.36; O -1.87 2.26 -1.67; Zn -0.88 1.24 -3.06; O -2.54 -2.30 -0.26"}, "cell's_gap_eV": {"r²SCAN": 1.35, "HSE06": 2.48, "DD-PBE0": 3.72, "HISS": 3.36, "HSE06, relaxed": 2.5}, "calculated_static_permittivity_in_the_correction": 10.0, "charges": [{"charge": "+1", "starting_structures": "25", "it_is": "a fluoride ion", "its_anions": [{"atom": "F", "its_metals_(and_how_many_O_each_has)": "Ga at 1.90 Å (3 O), In at 2.30 Å (4 O), Zn at 2.35 Å (3 O)", "Bader_charge_e": -0.79}], "from_the_chosen_site_Å": 0.17, "film's_change": {"furthest_move": "In by 0.36 Å"}, "atoms_within_3.5_Å_xyz": "F 0.00 0.00 0.00; Ga 1.40 -1.28 0.18; In -0.34 2.24 -0.40; Zn -1.16 -1.75 -1.04; O 0.55 -2.64 -0.82; O 2.80 -0.46 -0.59; O 0.89 2.00 -2.03; O 1.09 -2.23 1.68; O -1.47 -0.71 -2.56; O -0.95 2.55 1.47; Zn -0.98 1.12 -2.97; O -2.00 2.19 -1.63; Zn 2.81 1.49 -1.15", "its_own_atoms'_wavenumbers_cm⁻¹": [419, 206, 180], "formation_energy_eV": {"r²SCAN": -0.98, "HSE06": -0.73, "DD-PBE0": -0.24, "HISS": -0.39, "HSE06, relaxed": -0.68}, "of_which_the_images'_correction_in_r²SCAN_eV": 0.14, "to_add_for_a_free_energy_eV": {"against": "1 bar of F₂ and 0.2 bar of O₂", "250 °C": -0.11, "400 °C": -0.14}}, {"charge": "−1", "starting_structures": "35, of which 17 shared their charge with a band, or had no bond to hold it", "it_is": "a fluoride ion, with two electrons trapped near it", "its_anions": [{"atom": "F", "its_metals_(and_how_many_O_each_has)": "Zn at 2.03 Å (3 O), In at 2.11 Å (4 O)", "Bader_charge_e": -0.8}], "trapped_electrons": {"of_the_highest_filled_level": "Ga with 3 O has 22% (and gains 0.63 e), In with 4 O has 17% (and gains 0.49 e)", "closest_of_those_metals": "Ga–In at 2.66 Å, against 3.28 in the perfect film"}, "from_the_chosen_site_Å": 0.33, "film's_change": {"furthest_move": "O by 1.79 Å", "move_over_0.5_Å": "2 O, 4 Ga and 3 Zn", "bonds_broken": "1 In–O, 2 Ga–O and 2 Zn–O", "bonds_made": "3 Ga–O and 3 Zn–O"}, "atoms_within_3.5_Å_xyz": "F 0.00 0.00 0.00; Zn -0.85 -1.59 -0.92; In -0.02 2.06 -0.45; Ga 1.80 -1.91 0.52; O 0.74 -2.65 -0.90; O -1.08 -0.83 -2.64; O -0.58 2.60 1.43; O 1.17 1.84 -2.17; O 2.97 -0.68 -0.47; O -1.66 2.09 -1.72; Zn -0.58 0.99 -3.05; O -2.24 -2.52 0.07; O -0.52 -0.11 3.39", "its_own_atoms'_wavenumbers_cm⁻¹": [403, 229, 137], "trapped_electrons'_Kohn–Sham_level_from_the_conduction_edge_eV": {"r²SCAN": -0.71, "HSE06": -1.35, "DD-PBE0": -2.43, "HISS": -1.88, "HSE06, relaxed": -1.43}, "formation_energy_eV": {"r²SCAN": -0.22, "HSE06": -0.34, "DD-PBE0": -0.83, "HISS": -0.55, "HSE06, relaxed": -0.37}, "of_which_the_images'_correction_in_r²SCAN_eV": 0.1, "to_add_for_a_free_energy_eV": {"against": "1 bar of F₂ and 0.2 bar of O₂"}}], "between_the_charges'_forms_in_r²SCAN_Å": {"+1 and −1": 0.4}, "levels_from_the_conduction_edge_eV": {"(+1/−1)": {"r²SCAN": 0.38, "HSE06": 0.19, "DD-PBE0": -0.3, "HISS": -0.08, "HSE06, relaxed": 0.15}}, "stablest_of_these_charges_at_the_conduction_edge,_before_any_hop": {"r²SCAN": "+1", "HSE06": "+1", "DD-PBE0": "−1", "HISS": "−1", "HSE06, relaxed": "+1"}, "those_methods_agree_on_it": false, "formation_energy_of_this_site's_bare_vacancy,_before_any_settling_elsewhere,_by_charge_eV": {"+2": {"r²SCAN": 3.66, "HSE06": 4.07, "DD-PBE0": 5.2, "HISS": 5.16}, "0": {"r²SCAN": 3.08, "HSE06": 2.92, "DD-PBE0": 3.01, "HISS": 3.23, "HSE06, relaxed": 2.93}}, "energy_of_filling_it_from_½F₂,_with_electrons_at_the_conduction_edge_eV": {"from charge 0 to +1": {"r²SCAN": -4.06, "HSE06": -3.65, "DD-PBE0": -3.24, "HISS": -3.63, "HSE06, relaxed": -3.61}, "from charge +2 to +1": {"r²SCAN": -4.63, "HSE06": -4.8, "DD-PBE0": -5.44, "HISS": -5.55}}, "if_it_parts_into_that_vacancy_and_a_distant_ion": {"added_ions_compared_in_this_cell": 2, "formation_energy_of_the_lowest_at_−1_eV": {"r²SCAN": -3.32, "HSE06": -3.25, "DD-PBE0": -3.81, "HISS": -3.79, "HSE06, relaxed": -3.3}, "its_sum_with_the_neutral_vacancy's_eV": {"r²SCAN": -0.24, "HSE06": -0.33, "DD-PBE0": -0.8, "HISS": -0.55, "HSE06, relaxed": -0.37}, "that_sum_over_the_searched_form_at_−1_eV": {"r²SCAN": -0.02, "HSE06": 0.01, "DD-PBE0": 0.03, "HISS": 0.0, "HSE06, relaxed": 0.0}, "level_(+1/−1)_with_that_sum,_from_the_conduction_edge_eV": {"r²SCAN": 0.37, "HSE06": 0.2, "DD-PBE0": -0.28, "HISS": -0.08, "HSE06, relaxed": 0.16}}, "notes": ["At charge −1, the film doesn't go back once the defect is undone, but in r²SCAN stays 0.56 eV over where it began.", "In r²SCAN, HSE06 and relaxed HSE06 it's a shallow donor here, unless the ion can leave its site behind, and this form at −1 is at most metastable."], "note_on_the_runs": "A run of rough relaxations has up to four, with the time of all and the steps of the longest.", "run_times": ["rough r²SCAN relaxations of a search, in our DFT code, 27 runs (168 atoms): 111 to 4,772 s each on 4 vCPUs (AMD EPYC, Intel Xeon).", "relaxations with a learned potential, and not DFT (168 atoms): 8 s on one shared H100.", "r²SCAN relaxation and single point, in our DFT code, 3 runs (168 atoms): 205 to 303 s each on 8 vCPUs (AMD EPYC).", "single points in HSE06, DD-PBE0, HISS, with the search for lower states, in our DFT code, 2 runs (168 atoms): 42 to 54 s each on one H100.", "HSE06 relaxation and single point, in our DFT code, 2 runs (168 atoms): 28 to 34 s each on one H100.", "r²SCAN force constants by finite differences, in our DFT code, 3 runs (168 atoms): 238 to 333 s each on 8 vCPUs (AMD EPYC).", "the molecule F₂ in each method, with its modes, in our DFT code (2 atoms): 117 s on 8 vCPUs (AMD EPYC).", "the molecule O₂ in each method, in our DFT code (2 atoms): 46 s on one H200.", "rough r²SCAN relaxations of a search, in our DFT code (168 atoms): 51 s on 8 vCPUs (AMD EPYC).", "r²SCAN relaxation and single point, in our DFT code (168 atoms): 15 s on one H200.", "single points in HSE06, DD-PBE0, HISS, with the search for lower states, in our DFT code (168 atoms): 51 s on one H200.", "HSE06 relaxation and single point, in our DFT code (168 atoms): 26 s on one H200.", "single points in r²SCAN, HSE06, DD-PBE0, HISS, with the search for lower states, in our DFT code (168 atoms): 134 s on one H200.", "single points in HSE06, with the search for lower states, in our DFT code (168 atoms): 38 s on one H200."]}